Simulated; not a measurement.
{"material": "Al(001) on TaN-ended TaN(10−11) (tungsten carbide structure)", "family": "metal films on ceramics with which they would react", "design": {"metal": "Al(001)", "substrate": "theta-TaN(10-11):TaN"}, "interface": "Al(001) on TaN-ended TaN(10−11) (tungsten carbide structure)", "metal_structure": "fcc", "model": "A clean film on a clean face, at 0 K. It is strained to a common cell with at least six of its atoms to a layer, and never to a smaller one or a multiple of that, even where the two lattices match, so it usually meets the face at many different sites. The work of adhesion is the work to part them, or twice the metal's surface energy if that is less. The contact angle follows from it by the Young–Dupré equation.", "method": "r²SCAN+rVV10 with PAW at 450 eV, in the DFT code. The learned potential PET-MAD searched for the face's reconstruction and the film's placing, and DFT relaxed the lowest that it found, with the ceramic's lower half held and the film's outer layers rigid. There is no dipole correction. Each material's crystal and surface energy, and an insulator's band edges, were calculated once beforehand, and aren't among this design's timed runs.", "check_against_measurements": {"summary": "This method failed its check. On 45 pairs that would react, changes in the work of adhesion were 1.3 J/m² from those of liquid drops, mostly read at second hand, where 0.45 was allowed and predicting none gives 0.94. Under half of the large changes had the right sign. The drops' works were divided by 0.78, for temperature. A real drop lies on the products of its reaction, while this film lies on the unreacted crystal. The angle was not scored, and the height and any barrier are unchecked.", "properties": {}}, "known_limit": "The work to part is the strained film's, while the metal's surface energy is the unstrained one. The contact angle, the cap on the work of adhesion and any interface energy therefore mix the two, and may be biased where the strain changes the film's area by over 5%, as it does in this cell. The size of that bias wasn't calculated.", "warnings": ["This face's ending names its highest atoms, or an ionic crystal's highest cation, which needn't make up its whole outer plane."], "caution": "Some of these results are doubtful; see the notes after them.", "work_of_adhesion_J_per_m2": 2.39, "work_to_part_J_per_m2": 3.22, "work_to_part_before_sides_relax_J_per_m2": 3.82, "work_to_part_by_PET_MAD_J_per_m2": 2.73, "given_back_as_sides_relax_J_per_m2": {"film": 0.36, "ceramic": 0.24}, "contact_angle_degrees": 0, "metal_surface_energy_J_per_m2": 1.2, "ceramic_surface_energy_mean_of_both_faces_J_per_m2": 3.71, "first_layer_above_highest_ceramic_atom_angstrom": 1.8, "first_layer_to_nearest_ceramic_atom": {"Al–N": {"least_angstrom": 1.9, "mean_angstrom": 2.3, "film_atoms": 9, "film_atoms_near_the_least": 6, "near_means_within_angstrom": 0.35}, "Al–Ta": {"least_angstrom": 2.73, "mean_angstrom": 2.78, "film_atoms": 9, "film_atoms_near_the_least": 9, "near_means_within_angstrom": 0.35}}, "in_the_top_angstrom_of_a_cell_of_the_bare_face": "1 N and 1 Ta", "area_angstrom2": 67.5, "film_principal_strains": [-0.0057, -0.0524], "angle_as_laid_between_film_shortest_in_plane_bond_and_face_shortest_repeat_degrees": 18.1, "k_mesh": [3, 3, 1], "crystals": ["TaN is indexed in P-6m2, with a = 2.930 Å, c = 2.880 Å, as DFT relaxed it. It started from the Crystallography Open Database's entry 1538016, which PET-MAD relaxed first."], "structure_relaxed_by_PET_MAD": {"cell_angstrom": [[6.127, 5.474, 0.0], [-3.134, 8.212, 0.0], [0.0, 0.0, 27.147]], "elements": ["N", "N", "N", "N", "N", "N", "Ta", "Ta", "Ta", "Ta", "Ta", "Ta", "N", "N", "N", "N", "N", "N", "Ta", "Ta", "Ta", "Ta", "Ta", "Ta", "N", "N", "N", "N", "N", "N", "Ta", "Ta", "Ta", "Ta", "Ta", "Ta", "N", "N", "N", "N", "N", "N", "Ta", "Ta", "Ta", "Ta", "Ta", "Ta", "N", "N", "N", "N", "N", "N", "Ta", "Ta", "Ta", "Ta", "Ta", "Ta", "Al", "Al", "Al", "Al", "Al", "Al", "Al", "Al", "Al", "Al", "Al", "Al", "Al", "Al", "Al", "Al", "Al", "Al", "Al", "Al", "Al", "Al", "Al", "Al", "Al", "Al", "Al", "Al", "Al", "Al", "Al", "Al", "Al", "Al", "Al", "Al"], "positions_angstrom": [[-1.021, 5.882, 13.357], [2.0, 8.609, 13.244], [0.023, 3.139, 13.379], [3.049, 5.87, 13.274], [-2.071, 8.61, 13.369], [0.96, 11.344, 13.26], [1.062, 6.685, 13.093], [4.069, 9.394, 13.186], [2.115, 3.941, 13.097], [5.122, 6.66, 13.178], [0.011, 9.425, 13.099], [3.029, 12.134, 13.178], [0.011, 7.848, 11.494], [3.091, 10.59, 11.524], [1.059, 5.107, 11.497], [4.136, 7.85, 11.528], [2.1, 2.372, 11.499], [5.179, 5.115, 11.526], [-0.99, 5.895, 11.209], [2.087, 8.639, 11.172], [0.053, 3.157, 11.215], [3.131, 5.901, 11.182], [-2.036, 8.632, 11.211], [1.042, 11.376, 11.177], [-1.994, 7.08, 9.607], [1.075, 9.82, 9.593], [-0.948, 4.34, 9.609], [2.12, 7.08, 9.593], [0.096, 1.605, 9.609], [3.165, 4.344, 9.594], [0.07, 7.867, 9.279], [3.134, 10.604, 9.279], [1.115, 5.13, 9.279], [4.179, 7.867, 9.279], [2.16, 2.392, 9.279], [5.224, 5.13, 9.279], [0.121, 6.318, 7.664], [3.185, 9.055, 7.664], [1.166, 3.58, 7.664], [4.23, 6.318, 7.664], [-0.923, 9.055, 7.664], [2.14, 11.792, 7.664], [-1.943, 7.097, 7.373], [1.12, 9.835, 7.373], [-0.899, 4.36, 7.373], [2.165, 7.097, 7.373], [0.146, 1.623, 7.373], [3.21, 4.36, 7.373], [-1.858, 5.562, 5.837], [1.206, 8.299, 5.837], [-0.813, 2.825, 5.837], [2.251, 5.562, 5.837], [-2.902, 8.299, 5.837], [0.161, 11.036, 5.837], [0.141, 6.325, 5.5], [3.205, 9.062, 5.5], [1.186, 3.588, 5.5], [4.25, 6.325, 5.5], [-0.903, 9.062, 5.5], [2.16, 11.799, 5.5], [5.529, 5.276, 15.597], [7.221, 7.479, 14.921], [6.179, 10.163, 14.843], [3.602, 10.801, 15.573], [9.964, 8.551, 15.198], [8.746, 11.2, 15.199], [5.154, 12.955, 14.845], [4.298, 7.898, 15.575], [7.837, 14.102, 15.144], [5.345, 3.316, 17.662], [7.467, 5.126, 17.477], [5.916, 7.346, 17.573], [4.03, 9.39, 17.774], [9.456, 6.942, 17.466], [7.855, 9.211, 17.298], [6.026, 11.248, 17.366], [9.897, 11.005, 17.626], [8.094, 13.033, 17.572], [5.602, 5.309, 19.652], [7.645, 7.134, 19.652], [5.919, 9.263, 19.652], [4.194, 11.392, 19.652], [9.687, 8.959, 19.652], [7.962, 11.088, 19.652], [6.236, 13.217, 19.652], [3.877, 7.438, 19.652], [8.279, 15.042, 19.652], [5.444, 3.332, 21.647], [7.486, 5.157, 21.647], [5.761, 7.286, 21.647], [4.035, 9.415, 21.647], [9.529, 6.982, 21.647], [7.803, 9.111, 21.647], [6.078, 11.24, 21.647], [9.846, 10.936, 21.647], [8.12, 13.065, 21.647]]}, "structure_relaxed_by_DFT": {"cell_angstrom": [[6.127, 5.474, 0.0], [-3.134, 8.212, 0.0], [0.0, 0.0, 27.147]], "elements": ["N", "N", "N", "N", "N", "N", "Ta", "Ta", "Ta", "Ta", "Ta", "Ta", "N", "N", "N", "N", "N", "N", "Ta", "Ta", "Ta", "Ta", "Ta", "Ta", "N", "N", "N", "N", "N", "N", "Ta", "Ta", "Ta", "Ta", "Ta", "Ta", "N", "N", "N", "N", "N", "N", "Ta", "Ta", "Ta", "Ta", "Ta", "Ta", "N", "N", "N", "N", "N", "N", "Ta", "Ta", "Ta", "Ta", "Ta", "Ta", "Al", "Al", "Al", "Al", "Al", "Al", "Al", "Al", "Al", "Al", "Al", "Al", "Al", "Al", "Al", "Al", "Al", "Al", "Al", "Al", "Al", "Al", "Al", "Al", "Al", "Al", "Al", "Al", "Al", "Al", "Al", "Al", "Al", "Al", "Al", "Al"], "positions_angstrom": [[-1.015, 5.882, 13.324], [2.002, 8.611, 13.24], [0.023, 3.142, 13.354], [3.05, 5.866, 13.276], [-2.064, 8.613, 13.34], [0.962, 11.346, 13.263], [1.076, 6.688, 13.055], [4.08, 9.393, 13.137], [2.127, 3.944, 13.063], [5.133, 6.66, 13.146], [0.024, 9.426, 13.06], [3.043, 12.136, 13.14], [0.024, 7.853, 11.475], [3.095, 10.59, 11.502], [1.073, 5.111, 11.48], [4.14, 7.85, 11.504], [2.115, 2.378, 11.481], [5.184, 5.116, 11.506], [-0.987, 5.895, 11.192], [2.086, 8.639, 11.166], [0.057, 3.158, 11.2], [3.132, 5.9, 11.178], [-2.033, 8.633, 11.197], [1.043, 11.377, 11.173], [-1.984, 7.084, 9.596], [1.079, 9.822, 9.58], [-0.938, 4.345, 9.596], [2.125, 7.082, 9.581], [0.106, 1.61, 9.597], [3.17, 4.346, 9.582], [0.07, 7.867, 9.279], [3.134, 10.604, 9.279], [1.115, 5.13, 9.279], [4.179, 7.867, 9.279], [2.16, 2.392, 9.279], [5.224, 5.13, 9.279], [0.121, 6.318, 7.664], [3.185, 9.055, 7.664], [1.166, 3.58, 7.664], [4.23, 6.318, 7.664], [-0.923, 9.055, 7.664], [2.14, 11.792, 7.664], [-1.943, 7.097, 7.373], [1.12, 9.835, 7.373], [-0.899, 4.36, 7.373], [2.165, 7.097, 7.373], [0.146, 1.623, 7.373], [3.21, 4.36, 7.373], [-1.858, 5.562, 5.837], [1.206, 8.299, 5.837], [-0.813, 2.825, 5.837], [2.251, 5.562, 5.837], [-2.902, 8.299, 5.837], [0.161, 11.036, 5.837], [0.141, 6.325, 5.5], [3.205, 9.062, 5.5], [1.186, 3.588, 5.5], [4.25, 6.325, 5.5], [-0.903, 9.062, 5.5], [2.16, 11.799, 5.5], [5.505, 5.263, 15.551], [7.216, 7.449, 14.829], [6.161, 10.156, 14.738], [3.556, 10.764, 15.519], [9.926, 8.527, 15.159], [8.693, 11.213, 15.167], [5.148, 12.933, 14.766], [4.302, 7.896, 15.53], [7.782, 14.055, 15.109], [5.355, 3.322, 17.631], [7.461, 5.125, 17.431], [5.911, 7.355, 17.532], [4.027, 9.381, 17.725], [9.458, 6.934, 17.4], [7.866, 9.21, 17.149], [6.017, 11.242, 17.286], [9.893, 11.009, 17.59], [8.082, 13.018, 17.533], [5.608, 5.3, 19.644], [7.65, 7.125, 19.644], [5.925, 9.254, 19.644], [4.199, 11.383, 19.644], [9.693, 8.95, 19.644], [7.967, 11.078, 19.644], [6.242, 13.207, 19.644], [3.882, 7.429, 19.644], [8.284, 15.032, 19.644], [5.449, 3.323, 21.639], [7.492, 5.148, 21.639], [5.766, 7.277, 21.639], [4.041, 9.406, 21.639], [9.534, 6.972, 21.639], [7.809, 9.102, 21.639], [6.083, 11.23, 21.639], [9.851, 10.926, 21.639], [8.126, 13.055, 21.639]]}, "work_of_adhesion_is_capped": "The calculated work to part is larger than the metal's own work of cohesion, so the work of adhesion is the latter. The work to part is the interface's, and a margin of under about 0.1 J/m² doesn't settle which would break first.", "notes_on_the_results": {"warnings": ["The first layer's atoms have moved sideways against one another by 0.8 Å in rms, so that layer has turned or rearranged under the rest of the film, and the results are for that structure. In PET-MAD this placing takes 2.73 J/m² to part, against a median of 2.73 for all 16.", "By PET-MAD's energies of known phases, these two would react, by 0.35 eV an atom. This is their contact before any new phase has grown."]}, "run_times": ["search of a film's placings with PET-MAD (96 atoms): 118 s on 16 vCPUs (AMD EPYC).", "r²SCAN+rVV10 relaxation of a slab, 5 runs (36 to 96 atoms): 25 to 160 s each on 16 vCPUs (AMD EPYC, Intel Xeon)."]}